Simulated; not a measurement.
{"formula": "SrCaIn4O8", "space_group": "R3m", "property": "orbital make-up of the electronic states", "method": {"name": "r²SCAN, with Löwdin's projections of the states", "program": "our DFT code", "known_error": "In our tests on 61 crystals, our DFT code and VASP agreed within 0.05 eV on a centre and 1 point on a share nine times in ten, but another choice of orbitals often changes a share by 10 to 60% of itself, and typically moves a centre by 0.1 eV, or by 0.3 for an early metal's d and 0.7 for a metal's p."}, "notes": ["Our DFT code projects the states on free atoms' orbitals, made orthogonal by Löwdin's method, and our own script averages over energy, so counts and shares are approximate.", "A shell's centre is the mean energy of the middle 80% of its filled states, over all its element's atoms, and its marks are the means around their 10% and 90% points. Its count includes its share of the bonds, so a formally empty shell has one too.", "What a shell has below the lowest energy that is counted, as in the 2s bands of N, O and F, is left out, so its count can be short.", "Energies are from the valence-band top, and states are counted down to −12 eV, or −17 for In 5s. A shell may have gaps between its marks, so its centre is a mean and needn't be a level. Weight in a distant band can pull a mark far out, and the centre too.", "The shares of the highest filled and the lowest empty state are means over any states that are degenerate with them. Those within 0.3 eV can differ, since a flatter band nearby can outweigh that state.", "The empty d shells of Sr and Ca are projected on for the shares, and not for the counts.", "The d shells of Sr and Ca are wide enough to take in part of the neighbours' states, so their weight in the filled states can be too high.", "These states are calculated without spin–orbit coupling, which would split In 5p.", "The remaining notes are on the crystal's structure and ground state.", "The gap of an oxide of Zn, Cd, In or tetravalent Sn in r²SCAN is often half the real one."], "caution": "Some of these results are doubtful; see the notes after them.", "structure": {"cell": {"a": 6.607, "c": 16.298}, "sites": [["Sr", "3a", 0, 0, 0], ["Ca", "3a", 0, 0, 0.3765], ["In", "3a", 0, 0, 0.7591], ["In", "9b", 0.1633, 0.8367, 0.2121], ["O", "3a", 0, 0, 0.1429], ["O", "3a", 0, 0, 0.6235], ["O", "9b", 0.1592, 0.8408, 0.4697], ["O", "9b", 0.1865, 0.8135, 0.9494]], "relaxed_in": "r²SCAN", "starting_structure": "a calculated one from the Alexandria database"}, "values": {"filled_shells": {"In 5s": {"electrons_per_atom": 0.6, "centre_eV": -4.41, "lower_mark_eV": -6.5, "upper_mark_eV": -3.2}, "In 5p": {"electrons_per_atom": 0.8, "centre_eV": -2.58, "lower_mark_eV": -4.0, "upper_mark_eV": -1.3}, "O 2p": {"electrons_per_atom": 5.0, "centre_eV": -1.61, "lower_mark_eV": -3.9, "upper_mark_eV": -0.2}}, "shares_within_0.3_eV_of_the_valence_band_top_percent": {"O 2p": 92, "Sr 4d": 2, "In 5p": 1, "Ca 3d": 1, "the rest": 5}, "shares_within_0.3_eV_of_the_conduction_band_bottom_percent": {"In 5s": 40, "O 2p": 10, "In 5p": 8, "the rest": 42}, "shares_of_the_highest_filled_state_percent": {"O 2p": 93, "Sr 4d": 1, "Ca 3d": 1, "the rest": 4}, "shares_of_the_lowest_empty_state_percent": {"In 5s": 42, "In 5p": 7, "O 2p": 4, "the rest": 46}}, "ground_state": {"method": "r²SCAN", "program": "our DFT code", "energy_above_hull_meV_per_atom": 104, "magnetic_order": "none"}, "notes_on_the_results": {"notes": ["The rest of the states lies in shells that aren't named, such as most elements' outer s, or in no orbital, as between the atoms. At the conduction-band bottom it is so large that the named shells are a poor description. Most metals' empty p shells aren't projected on, so their neighbours' counts and shares take in part of that weight."]}, "run_times": {"this_property": ["Our DFT code, r²SCAN single point with density of states, 2 runs (14 atoms, 5×5×5 k-mesh, 11×11×11 k-mesh for the density of states): 27 to 34 s each on 16 vCPUs (AMD EPYC).", "Of these, the runs added for the analysis of the shells (methods run: r²SCAN) used 7.2 vCPU-minutes.", "Of these, the runs added for the analysis of the band edges (methods run: r²SCAN) used 9.1 vCPU-minutes.", "A calculation may also rest on runs that weren't added for it."]}}